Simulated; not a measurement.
{"formula": "PtGaF6", "space_group": "P-1", "property": "magnetic ordering temperature, exchange couplings and magnons", "method": {"name": "r²SCAN fit to collinear orders' energies, with a classical Monte Carlo", "program": "The DFT code and UppASD 6.0.2", "known_error": "On insulators in our tests, it came within a quarter of the measured ordering temperature for 8 of 17, and was mostly too high."}, "notes": ["The couplings are from the energies of collinear orders, with the relaxed crystal held. 38 runs were made, in cells of up to 32 atoms. The k-meshes have 24 to 60 points.", "The magnons are from linear spin-wave theory without anisotropy.", "The Curie–Weiss temperature is much rougher than an ordering temperature, and can have the wrong sign where couplings compete.", "A coupling's neighbours are the number of such pairs that an atom of its first site has, on average.", "With the same couplings, quantum spins S would have mean-field and Curie–Weiss temperatures (S + 1)/S times as large as these classical ones.", "The values leave out spin–orbit coupling.", "The remaining notes are on the crystal's structure and ground state.", "With spin–orbit coupling a gap in r²SCAN is usually too narrow, so it needn't be nearer the real one than the gap without.", "The magnetic orders were compared without spin–orbit coupling, which is strong on Pt, and can change which is lowest.", "r²SCAN can choose the wrong magnetic order, or give one to a crystal that really has none."], "caution": "Some of these results are doubtful; see the notes after them.", "values": {"neel_temperature_K": 2.8, "mean_field_temperature_K": 4.6, "curie_weiss_temperature_K": -0.94, "model_keeps_the_order": true, "magnon_bandwidth_meV": 3.7, "fastest_magnon_speed_km_per_s": 1.2, "slowest_magnon_speed_km_per_s": 0.29, "mean_spins_with_what_they_induce_μB": {"Pt": 1.0}, "chief_couplings": [{"pair": "Pt–Pt", "distance_Å": 4.91, "neighbours": 2, "spins": "opposed", "J_meV": 0.0}, {"pair": "Pt–Pt", "distance_Å": 4.98, "neighbours": 2, "spins": "opposed", "J_meV": -0.04}, {"pair": "Pt–Pt", "distance_Å": 5.06, "neighbours": 2, "spins": "parallel", "J_meV": 0.12}, {"pair": "Pt–Pt", "distance_Å": 5.33, "neighbours": 2, "spins": "parallel", "J_meV": -0.04}, {"pair": "Pt–Pt", "distance_Å": 5.42, "neighbours": 2, "spins": "opposed", "J_meV": -0.38}, {"pair": "Pt–Pt", "distance_Å": 5.52, "neighbours": 2, "spins": "parallel", "J_meV": 0.16}, {"pair": "Pt–Pt", "distance_Å": 7.22, "neighbours": 2, "spins": "opposed", "J_meV": 0.0}, {"pair": "Pt–Pt", "distance_Å": 7.27, "neighbours": 2, "spins": "opposed", "J_meV": 0.01}, {"pair": "Pt–Pt", "distance_Å": 7.59, "neighbours": 2, "spins": "opposed", "J_meV": 0.05}]}, "structure": {"cell": {"a": 4.914, "b": 4.977, "c": 5.329, "alpha": 63.29, "beta": 89.6, "gamma": 61.48}, "sites": [["Pt", "1a", 0, 0, 0], ["Ga", "1f", 0.5, 0, 0.5], ["F", "2i", 0.1113, 0.1487, 0.2511], ["F", "2i", 0.2488, 0.1578, 0.7414], ["F", "2i", 0.4323, 0.4422, 0.2762]], "relaxed_in": "r²SCAN", "starting_structure": "a calculated one from the Alexandria database"}, "ground_state": {"method": "r²SCAN", "program": "dft", "energy_above_hull_meV_per_atom": 54, "magnetic_order": "antiferromagnetic"}, "notes_on_the_results": {"notes": ["They are fitted to E = −Σ J e·e over pairs of unit vectors, so a positive J favours parallel spins. There are 16 couplings, out to 8.9 Å, which take in those of longer bonds. Of the couplings, 7 are too small to tell from none, and taken as none. The fit has no separate term for one bond within that reach, at 8.94 Å, so its coupling is either missing or taken in by others. The fit misses the energies by 0.00 meV per spin, where those energies span 1.4 meV per spin.", "All of one atom's couplings add up to: Pt +1.19 meV. In such a sum each counts as positive where it favours this order. In the model, parallel spins lie 0.72 meV per spin above this order, with the structure held.", "In the model this order is stable against every small turn, so no spiral, canting or other order lies lower.", "The remaining notes are on the crystal's structure and ground state.", "Without a U, the gap in r²SCAN of a compound with moments on an open d shell can be several times too narrow."]}, "run_times": {"this_property": ["r²SCAN single point, 38 runs (spin-polarised): from 6 s (16 atoms, 60 k-points) to 15 s (32 atoms, 36 k-points) on 16 vCPUs (AMD EPYC), summing to 6.7 min.", "UppASD, classical Heisenberg Monte Carlo temperature scan with the model's ground state and spin waves (2 spins and 18 couplings per cell, supercells of some thousands of spins): 25 s on 16 vCPUs (AMD EPYC).", "Together these used 1.9 vCPU-hours."]}}